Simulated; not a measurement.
{"step": "C2H5* + O* → C2H4* + OH*", "face": "Mo(111)", "about": "Part of a network of reactions for the thermal atomic layer deposition of Mo on itself. The slab was cut from the crystal at rev-vdW-DF2's lattice (a = 3.149 Å), and is 9.7 Å thick, with its lowest 50% of atoms held. In rev-vdW-DF2 its surface energy is 8% above that of the lowest face that was tried, (110). In rev-vdW-DF2's tests of this slab with Cl, CO and an adatom, a finer k-mesh than the energies' moved an energy of adsorption by up to 0.03 eV (1.5%), a wider cell (where the site was the same) by 0.010 eV (0.6%), and more held layers by 0.06 eV (3.7%), where the percentages are of those energies' mean size.", "method": "Plane-wave PAW DFT in our DFT code. rev-vdW-DF2 made the structures and vibrations, from starts that learned potentials proposed, and r²SCAN+rVV10, optB88-vdW and RPBE are single points on those structures. optB88-vdW is close kin to rev-vdW-DF2, so their agreement shows little, and RPBE has no dispersion, so it binds large fragments too weakly. A star marks what is adsorbed. Each fragment is alone in its cell on a clean face, where a film that grows is crowded and rough. Energies are electronic, with no zero-point energy unless they say so. The slab is Mo84, with its lowest 42 atoms held, in a cell of 1.20 nm² by 27.5 Å, with a dipole correction. Its k-mesh is 2×2 shifted for structures and 3×3 shifted for energies, which are extrapolated from a Gaussian smearing of 0.2 eV. Each energy had a search for lower electronic states. rev-vdW-DF2's also tested for a magnet, and the other methods have spin only where it found one. Wavenumbers are with the slab held still, so by the reduced mass the stretch of a bond to one of its atoms is too low, by up to about half where that atom is much the lighter. Reactants and products are each at their lowest found, and apart, from runs that aren't among those timed here. Atoms count as bonded within 1.22 times the sum of their covalent radii plus 0.1 Å, and hollows of different stacking aren't told apart.", "search": "The learned potential PET-MAD began 18 scans and 40 guesses with the bonds half made, and refined the lowest, which it also tried at 24 other places. Another learned potential climbed from 32 copies of the lowest tops. DFT tried 2 of the lowest paths, and a lower one may exist. Moves between sites and conformers are taken to be faster than the step. One calculator jumped between all these structures, which is the likely cause of any warning on its trajectory's energy.", "known_errors": ["Against 15 barriers of small molecules on Ru, Rh, Ir and NiAl, derived from measurements (three are those of functionals that match molecular beams, one of them RPBE), the mean absolute error was 0.41 eV (46% of the mean size) in rev-vdW-DF2, 0.50 (55%) in r²SCAN+rVV10, 0.35 (39%) in optB88-vdW and 0.16 (18%) in RPBE. On average rev-vdW-DF2 put the 7 from the gas 0.56 eV (77%) too low, the 5 splittings on the surface 0.29 eV (31%) too low and the 3 recombinations 0.28 eV (22%) too high. In rev-vdW-DF2, 29 differences between them of over 0.2 eV (0.87 on average) were 58% off, and 86% had the right sign. So rev-vdW-DF2 missed our pass mark (0.2 eV and 25%, with differences under 50% off and 85% right in sign). RPBE met it. Trends between faces are barely tested. No measured case had a halogen, a precursor or a large ligand, or was on Mo or a silicide.", "A random 162 steps were searched again on PET-MAD alone, about three times as hard and from another seed. In rev-vdW-DF2 its top was over 0.1 eV lower (about 14% of a typical barrier) in 24, and that much higher in 11. Only 10 of the lower ones were converged saddles that lead to the products, and those were at most 0.5 eV lower.", "As a test of the program alone, VASP made r²SCAN+rVV10 single points on the same structures for 1099 steps of smaller fragments without spin. Its barriers differed from our DFT code's by a mean 0.004 eV (0.6% of their mean size), and by at most 0.03."], "outcome": "The top is a saddle that was converged on DFT's forces, with a negative curvature along its mode. DFT relaxations from its two sides gave the structures before and after it. Those could stop at 0.05 eV/Å, so either may be a shelf and no true minimum.", "top_above_the_reactants_eV": {"rev-vdW-DF2": 0.96, "r²SCAN+rVV10": 1.05, "optB88-vdW": 1.01, "RPBE": 0.81, "range": "0.24 eV, 25% of their mean size (0.09 eV without RPBE)"}, "reaction_energy_eV": {"rev-vdW-DF2": 0.24, "r²SCAN+rVV10": 0.23, "optB88-vdW": 0.27, "RPBE": 0.1, "range": "0.17 eV, 81% of their mean size (0.04 eV without RPBE)", "signs": "agree"}, "rates": {"about": "By transition-state theory, at kT/h over the highest in free energy of the top and the two sides, with no tunnelling, diffusion or count of equivalent paths. Where two fragments meet, a constant is per site, and is to be multiplied by both coverages. The adsorbate's atoms vibrate harmonically on a rigid slab, with imaginary modes and those under 50 cm⁻¹ raised to that, which understates the entropy of what is loosely bound.", "°C": [200, 300, 400], "forward": {"rev-vdW-DF2_zero_point_change_to_the_top_eV": -0.13, "rev-vdW-DF2_prefactor_over_the_top_at_300_°C_per_s": "2.9e+12", "log10_rate_constant_per_s": {"rev-vdW-DF2": [3.5, 5.1, 6.3], "r²SCAN+rVV10": [2.6, 4.4, 5.6], "optB88-vdW": [3.1, 4.7, 5.9], "RPBE": [5.1, 6.4, 7.4], "range": [2.5, 2.0, 1.8], "range_without_RPBE": [0.9, 0.7, 0.7]}}, "backward": {"rev-vdW-DF2_zero_point_change_to_the_top_eV": -0.12, "rev-vdW-DF2_prefactor_over_the_top_at_300_°C_per_s": "3.9e+12", "log10_rate_constant_per_s": {"rev-vdW-DF2": [6.1, 7.3, 8.1], "r²SCAN+rVV10": [5.1, 6.5, 7.4], "optB88-vdW": [6.0, 7.1, 8.0], "RPBE": [6.3, 7.4, 8.2], "range": [1.2, 0.9, 0.8], "range_without_RPBE": [1.0, 0.8, 0.7]}}}, "in_rev-vdW-DF2": {"apart": {"C2H5*": "C to 1 Mo", "O*": "O to 4 Mo", "C2H4*": "C to 2 Mo (×2)", "OH*": "O to 2 Mo"}, "along_the_path": {"before": {"eV_against_the_top_on_the_structures_mesh": -0.74, "parting_C4–H7_Å": 1.15, "forming_H7–O8_Å": 2.35, "bonded": "C to 2 Mo; C to 1 Mo; H to 1 Mo; O to 2 Mo"}, "top": {"eV_against_the_top_on_the_structures_mesh": 0.0, "parting_C4–H7_Å": 1.48, "forming_H7–O8_Å": 1.24, "bonded": "C to 2 Mo; C to 1 Mo; O to 2 Mo"}, "after": {"eV_against_the_top_on_the_structures_mesh": -0.43, "parting_C4–H7_Å": 3.36, "forming_H7–O8_Å": 0.97, "bonded": "C to 2 Mo; C to 1 Mo; O to 2 Mo"}}, "at_the_top": {"bonds_to_the_slab_Å": {"C1–Mo(s)": [2.23, 2.43], "C4–Mo(s)": [2.29], "O8–Mo(s)": [2.02, 2.05]}, "own_bonds_Å": {"C1–H2": 1.12, "C1–H3": 1.1, "C1–C4": 1.51, "C4–H5": 1.1, "C4–H6": 1.1, "H7–O8": 1.24}, "bader_charge_e": -1.4, "bader_charges_e": {"C1": -0.39, "H2": -0.02, "H3": 0.01, "C4": -0.34, "H5": 0.03, "H6": 0.01, "H7": 0.41, "O8": -1.1}, "work_function_eV": {"clean": 4.27, "with_it": 4.17}, "d_band_centre_of_the_bonded_atoms_when_clean_eV": -0.15, "largest_move_of_a_slab_atom_Å": 0.16, "wavenumbers_cm-1": "1365i 89 138 178 285 332 394 397 500 542 564 792 893 986 1012 1094 1208 1324 1352 1379 2759 2929 2966 2997", "structure_Å": "C1 0.00 0.00 1.64; H2 -0.73 0.84 1.69; H3 0.93 0.33 2.12; C4 -0.58 -1.29 2.17; H5 -1.60 -1.15 2.57; H6 0.05 -1.77 2.93; H7 -1.27 -2.41 1.48; O8 -2.05 -3.32 1.20; Mo(s) -0.37 0.74 -0.65; Mo(s) 0.44 -1.59 0.14; Mo(s) -1.21 -3.62 -0.65; Mo(s) -3.72 -3.09 0.08"}}, "run_times": ["a search for a fragment's poses with the learned potential PET-MAD (91 atoms): 170 s on 16 vCPUs (AMD EPYC).", "a search for a step's saddles with the learned potential PET-MAD (92 atoms): 1,696 s on 16 vCPUs (AMD EPYC).", "rev-vdW-DF2 search for a saddle and its ends in our DFT code, with the learned potential PET-MAD choosing the steps (92 atoms): 1,624 s on 16 vCPUs (Intel Xeon).", "rev-vdW-DF2 relaxation of a slab in our DFT code (84 atoms): 71 s on 16 vCPUs (Intel Xeon).", "rev-vdW-DF2 single point on a slab in our DFT code, with a search for lower electronic states, 3 runs (84 to 92 atoms): 73 to 595 s each on 16 vCPUs (AMD EPYC, Intel Xeon).", "r²SCAN+rVV10 single point on a slab in our DFT code, with a search for lower electronic states, 2 runs (84 to 92 atoms): 220 to 559 s each on 16 vCPUs (AMD EPYC, Intel Xeon).", "optB88-vdW single point on a slab in our DFT code, with a search for lower electronic states, 2 runs (84 to 92 atoms): 70 to 281 s each on 16 vCPUs (AMD EPYC, Intel Xeon).", "RPBE single point on a slab in our DFT code, with a search for lower electronic states, 2 runs (84 to 92 atoms): 80 to 82 s each on 16 vCPUs (AMD EPYC).", "searches for saddles and their ends with a learned potential, and not DFT (92 atoms): 19 s on one shared H100.", "rev-vdW-DF2 force constants of an adsorbate by finite differences in our DFT code, 2 runs (92 atoms): 557 to 1,592 s each on 16 vCPUs (AMD EPYC, Intel Xeon)."]}